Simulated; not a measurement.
{"formula": "La3SbS6", "space_group": "Cmc2_1", "property": "electronic permittivity and Born charges", "method": {"name": "HSE06 perturbation theory, with the ions held, on the structure from r²SCAN+rVV10", "program": "dft", "known_error": "In our tests of HSE06 on 19 crystals without moments, the electronic permittivity was typically 2% from the measured one, and at worst 35% too low."}, "notes": ["Those differ slightly, which adds to the error of any difference between the runs, and can by itself fail a check.", "The indices and the reflectance, at normal incidence, hold well below the gap and above the vibrations, and the polarisability is by Clausius and Mossotti's relation. A single permittivity is a mean over directions, and the single index and the reflectance follow from the mean electronic permittivity. The principal indices are listed lowest first, and the birefringence is their spread.", "Tensors have x along a and y in the plane of a and b, and a Born tensor is that of the atom at its site's listed position, with a row for each direction of the field. An element's sites are numbered in the structure's order.", "The values leave out spin–orbit coupling.", "The remaining notes are on the crystal's structure and ground state.", "The gap in r²SCAN+rVV10 is typically 20 to 30% too narrow, by our tests."], "caution": "Some of these results are doubtful; see the notes after them.", "structure": {"cell": {"a": 11.065, "b": 13.846, "c": 7.078}, "sites": [["La", "4a", 0, 0.0998, 0], ["La", "8b", 0.186, 0.3979, 0.0814], ["Sb", "4a", 0, 0.326, 0.6091], ["S", "4a", 0, 0.2699, 0.2306], ["S", "4a", 0, 0.4849, 0.8358], ["S", "8b", 0.162, 0.2412, 0.7846], ["S", "8b", 0.1638, 0.024, 0.2892]], "relaxed_in": "r²SCAN+rVV10", "starting_structure": "a calculated one from the Alexandria database"}, "values": {"electronic_permittivity": 6.58, "refractive_index": 2.57, "principal_refractive_indices": [2.422, 2.567, 2.701], "birefringence": 0.279, "reflectance_below_the_gap": 0.193, "electronic_polarisability_Å3_per_formula_unit": 42.1, "electronic_permittivity_tensor": [[5.86, 0, 0], [0, 6.59, 0], [0, 0, 7.29]], "born_charges_e": [{"site": "La1", "mean": 4.15, "tensor": [[3.41, 0, 0], [0, 4.77, -0.17], [0, 0.4, 4.29]]}, {"site": "La2", "mean": 3.97, "tensor": [[4.44, 0.37, 0.48], [-0.18, 3.55, -0.33], [0.03, -0.36, 3.91]]}, {"site": "Sb", "mean": 3.95, "tensor": [[2.38, 0, 0], [0, 3.56, 0.41], [0, 0.49, 5.92]]}, {"site": "S1", "mean": -3.05, "tensor": [[-2.11, 0, 0], [0, -2.61, -1.32], [0, -0.49, -4.44]]}, {"site": "S2", "mean": -2.94, "tensor": [[-2.33, 0, 0], [0, -3.1, -0.46], [0, -0.71, -3.39]]}, {"site": "S3", "mean": -2.36, "tensor": [[-2.29, 0.8, -0.29], [1.18, -2.54, 0.22], [-0.21, 0.22, -2.26]]}, {"site": "S4", "mean": -2.66, "tensor": [[-2.83, -0.1, -0.27], [-0.01, -2.32, 0.02], [0.02, -0.19, -2.84]]}]}, "ground_state": {"method": "r²SCAN+rVV10", "program": "dft", "energy_above_hull_meV_per_atom": 49, "magnetic_order": "none"}, "notes_on_the_results": {"notes": ["The field's first k-mesh was too coarse, so HSE06's response is from a finer one.", "The structure's stability wasn't tested in HSE06. In r²SCAN+rVV10 a vibration at Γ is imaginary, at 41i cm⁻¹."]}, "run_times": {"this_property": ["HSE06 single point (20 atoms, 8 k-points): 50 s on 16 vCPUs (Intel Xeon).", "HSE06 DFPT permittivity and Born charges with their ground state (20 atoms, 8 k-points): 14 min on 32 vCPUs (Intel Xeon).", "r²SCAN DFPT permittivity and Born charges with their ground state (20 atoms, 8 k-points): 2.9 min on 16 vCPUs (Intel Xeon).", "r²SCAN DFPT permittivity and Born charges with their ground state (20 atoms, 32 k-points, further k-points of its own for the field's response): 2.0 min on 4 vCPUs (Intel Xeon Platinum 8488C).", "HSE06 DFPT permittivity and Born charges with their ground state (20 atoms, 36 k-points, further k-points of its own for the field's response): 6.0 min on 32 vCPUs (Intel Xeon).", "Together these used 12 vCPU-hours."]}}